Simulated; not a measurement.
{"subject": "Diffusion of one Ta adatom on Ti(0001) under 3% of biaxial compression", "series": ["Adatoms on Ti(0001) under 3% of biaxial compression, in which the adatom changes", "Ta adatoms on Ti(0001), under strain, in which the biaxial strain changes"], "substrate": "The cell has Ti₆₄ and one adatom, in 11.26 × 11.26 Å at 60°, and is 22.2 Å high. It was cut from the hcp crystal (a = 2.901 Å in PBEsol, and r²SCAN+rVV10's c/a of 1.580), with close-packed rows along x, and its lowest 32 atoms are held. In PBEsol the slab's moments of over 0.3 μB are all parallel. The clean slab was relaxed in each semilocal method, also from one random shake, after which it distorted by up to 0.34 Å in PBEsol (which lowers the cell by 0.03 eV). Each method keeps its own lowest structure, and the others' began from r²SCAN+rVV10's. No other reconstruction was tried, whatever the real face does.", "method": {"PBEsol": "Plane-wave PAW in the DFT code, with a cutoff of 420 eV (the middle of a smooth one), 3 × 3 k-points centred on Γ, Gaussian smearing of 0.15 eV extrapolated to zero, and a dipole correction. Spin is collinear, with a free moment. Each site and saddle is converged to 0.03 eV/Å on DFT's own forces, and each saddle's DFT curvature along its path is negative or nearly zero, unless a doubt says otherwise. Forces had an SCF tolerance of 1e-6 eV an atom, which is looser than the default. Each energy had the default, and the program's search for lower electronic states. In a magnetic slab that search keeps the order of the slab's moments.", "r²SCAN+rVV10": "Converged in the same way at its own lattice constant (+0.9%), with a cutoff of 450 eV. PBEsol's points didn't give its barriers, so it had a search of its own, from those paths.", "RPBE": "Converged in the same way at its own lattice constant (+2.3%), with a cutoff of 420 eV. PBEsol's points didn't give its barriers, so it had a search of its own, from those paths.", "search": "The learned potential PET-MAD-S v1.6.0, corrected to this case's 164 PBEsol points, proposed the structures. From 25 unlike places it found 9 sites and traced 19 paths between sites, and 3 exchanges with one surface atom, of which DFT followed the lowest if it came within about 0.6 eV of the hops. Every energy here is DFT's, but which sites a saddle joins, and the stability of each point in other directions, rest on that corrected potential. An exchange that DFT didn't follow can still end far below the adatom's lowest site.", "left_out": "The energies have no zero-point or thermal part, and no spin–orbit coupling. The cell is neutral, and the surface has no defects but those named."}, "known_errors": ["No measurement on a strained, capped, alloyed or partly covered metal was compared. Against 87 measured barriers on flat faces, mostly of metals, r²SCAN+rVV10's median error is 26% (0.08 eV), more often too high than too low, which misses our mark of 20%. Between cases that share an adatom or a substrate and differ by over 0.1 eV, it has the right order in 169 of 186 pairs, with a mean error of 47% of the mean difference. The measurements have errors too, and those of different laboratories sometimes differ severalfold. On the 67 that all three have, the median errors are 25% in r²SCAN+rVV10, 26% in PBEsol and 19% in RPBE.", "Against 26 measured adsorption energies of metal atoms, nearly all on metals, r²SCAN+rVV10's median error is 26% (0.53 eV; always guessing the measured median gives 15%), and it binds too strongly in 21. That misses our mark of 10%.", "A harder search from other starts, begun on another potential, was made for 24 random cases of this sort. It changed none of 31 barriers by over 0.03 eV, and 2 more had a value in only one of the searches. Rearranged structures are only met by chance, and it met one over 0.1 eV below the usual search's lowest in 1 of those cases. In one its lowest site was 1.6 eV (20%) higher.", "In 15 random cases on flat metals, two more layers with a finer k-mesh and more vacuum changed barriers by a mean of 0.01 eV (2% of their mean size) and at most 0.03 eV, and adsorption energies by a mean of 0.04 eV (1% or less of their mean size) and at most 0.14 eV. In 1 case the larger cell gave no barrier. In one more the two cells' lowest sites were unlike structures, 2.8 eV apart.", "In 11 random cases on flat metals, a wider cell changed barriers by a mean of 0.01 eV (3% of their mean size) and at most 0.07 eV, and adsorption energies by a mean of 0.04 eV (1% of their mean size) and at most 0.11 eV. In one more the two cells' lowest sites were unlike structures, 1.1 eV apart."], "meanings": "An adsorption energy is from the clean slab and the free atom, and is negative where the atom binds. A barrier for hopping is the highest saddle on the lowest route that was found from the adatom's lowest site to a copy of it, less that site's energy. A structure counts as rearranged, and not as a site, if an atom of the slab has left its place, or if the adatom lies over 2 Å below where it would touch the slab from above (by covalent radii).", "doubts": ["Some of these results are doubtful; see the notes after them."], "energies_eV": {"barrier for hopping, in the easiest direction": {"PBEsol": 0.125, "r²SCAN+rVV10": 0.004, "RPBE": 0.055}, "adsorption energy": {"PBEsol": -7.171, "r²SCAN+rVV10": -6.255, "RPBE": -5.708}}, "agreement_between_methods": ["The barrier for hopping spans 0.121 eV among these 3 methods, or 197% of their mean size.", "The adsorption energy spans 1.463 eV among these 3 methods, or 23% of their mean size.", "They agree on the sign of each energy that more than one of them gives."], "rates_per_second": {"about": "At 25, 100, 250 and 400 °C, for crossing one copy of that saddle from the site that its barrier counts from, by transition-state theory with no tunnelling or recrossing. Every method takes PBEsol's prefactors, which treat the adatom alone, on a held slab, as a quantum harmonic oscillator. The prefactors haven't been checked against measurements, and an error of 0.1 eV in a barrier changes a rate 49-fold at 25 °C and 5.6-fold at 400 °C.", "hopping, in the easiest direction": {"prefactor": "9.8e11, 9.8e11, 9.8e11, 9.8e11 (from vibrations of 1.4, 1.4 and 4.1 THz at the site, and 1.9 and 4.3 THz across the saddle)", "note": "The barrier is under 3 kT from 25 °C in r²SCAN+rVV10 and RPBE, and from 250 °C in PBEsol. The motion is then no longer by separate hops, and the rate is only a scale.", "PBEsol": "7.6e9, 2.0e10, 6.1e10, 1.1e11", "r²SCAN+rVV10": "8.4e11, 8.7e11, 9.0e11, 9.2e11", "RPBE": "1.2e11, 1.8e11, 2.9e11, 3.8e11", "fastest_over_slowest": "1.1e2, 43, 15, 8.1"}}, "routes_in_PBEsol": {"barrier for hopping, in the easiest direction": "Routes of this height span the whole plane. On the corrected potential one of them has 7 moves, of 2.8, 2.8, 2.8, 2.8, 2.8, 2.8 and 2.8 Å, and advances by (5.6, -9.8) Å."}, "sites_and_saddles_in_PBEsol": {"lowest site": {"place": "an fcc hollow (above no atom of the second layer)", "nearest_neighbours_A": "1 Ti at 2.53, 2 Ti at 2.55", "height_over_the_clean_slab's_outermost_atom_A": 1.42, "most_displaced_atom_of_the_slab": "Ti, by 0.52 Å", "adatom's_Hirshfeld_moment_muB_along_the_top_layer's": -0.76, "change_in_the_work_function_eV": -0.29, "atoms_around_the_adatom_A": "Ta 0.00 0.00 0.00; Ti 0.00 -1.62 -1.95; Ti 1.42 0.86 -1.93; Ti -1.42 0.85 -1.93; Ti 2.65 -1.50 -1.50; Ti -2.66 -1.50 -1.51; Ti 0.00 3.11 -1.50"}, "saddle of the hop": {"energy_over_the_lowest_site_eV": 0.125, "place": "0.5 Å from the site atop an atom", "nearest_neighbours_A": "1 Ti at 2.34, 1 Ti at 2.76, 1 Ti at 2.77", "height_over_the_clean_slab's_outermost_atom_A": 1.39, "most_displaced_atom_of_the_slab": "Ti, by 0.52 Å", "adatom's_Hirshfeld_moment_muB_along_the_top_layer's": 0.08, "change_in_the_work_function_eV": -0.21, "adatom's_rough_share_of_the_motion_along_the_path": 0.59, "atoms_around_the_adatom_A": "Ta 0.00 0.00 0.00; Ti 0.52 -0.29 -2.27; Ti -2.23 -0.20 -1.62; Ti -0.95 2.04 -1.62; Ti -0.88 -2.51 -1.44; Ti 1.76 2.05 -1.46; Ti 1.79 -2.65 -1.60; Ti 3.21 -0.21 -1.60"}, "other site 1": {"energy_over_the_lowest_site_eV": 0.0, "place": "an fcc hollow (above no atom of the second layer)", "nearest_neighbours_A": "2 Ti at 2.54, 1 Ti at 2.55", "height_over_the_clean_slab's_outermost_atom_A": 1.41, "most_displaced_atom_of_the_slab": "Ti, by 0.40 Å", "adatom's_Hirshfeld_moment_muB_along_the_top_layer's": -0.76, "change_in_the_work_function_eV": -0.29, "atoms_around_the_adatom_A": "Ta 0.00 0.00 0.00; Ti -1.41 0.83 -1.94; Ti 0.01 -1.64 -1.94; Ti 1.44 0.82 -1.93; Ti -2.64 -1.53 -1.50; Ti 0.01 3.07 -1.50; Ti 2.68 -1.54 -1.50"}, "other site 2": {"energy_over_the_lowest_site_eV": 0.0, "place": "an fcc hollow (above no atom of the second layer)", "nearest_neighbours_A": "1 Ti at 2.53, 1 Ti at 2.54, 1 Ti at 2.55", "height_over_the_clean_slab's_outermost_atom_A": 1.41, "most_displaced_atom_of_the_slab": "Ti, by 0.52 Å", "adatom's_Hirshfeld_moment_muB_along_the_top_layer's": -0.75, "change_in_the_work_function_eV": -0.29, "atoms_around_the_adatom_A": "Ta 0.00 0.00 0.00; Ti -1.42 0.80 -1.94; Ti 1.43 0.80 -1.94; Ti 0.01 -1.66 -1.93; Ti 0.01 3.04 -1.51; Ti -2.65 -1.56 -1.50; Ti 2.67 -1.56 -1.50"}, "other site 3": {"energy_over_the_lowest_site_eV": 0.0, "place": "an fcc hollow (above no atom of the second layer)", "nearest_neighbours_A": "3 Ti at 2.54", "height_over_the_clean_slab's_outermost_atom_A": 1.42, "most_displaced_atom_of_the_slab": "Ti, by 0.28 Å", "adatom's_Hirshfeld_moment_muB_along_the_top_layer's": -0.76, "change_in_the_work_function_eV": -0.29, "atoms_around_the_adatom_A": "Ta 0.00 0.00 0.00; Ti 1.42 0.82 -1.94; Ti -0.01 -1.65 -1.94; Ti -1.43 0.82 -1.94; Ti 2.65 -1.54 -1.50; Ti 0.00 3.07 -1.50; Ti -2.66 -1.54 -1.50"}}, "in_the_other_searches": {"r²SCAN+rVV10": {"lowest site": {"place": "0.6 Å from the site atop an atom", "nearest_neighbours_A": "1 Ti at 2.33", "size_of_the_adatom's_moment_muB": 1.26}, "saddle of the easiest hop": {"place": "0.5 Å from the site atop an atom", "nearest_neighbours_A": "1 Ti at 2.32", "size_of_the_adatom's_moment_muB": 1.29}}, "RPBE": {"lowest site": {"place": "an fcc hollow (above no atom of the second layer)", "nearest_neighbours_A": "3 Ti at 2.60", "size_of_the_adatom's_moment_muB": 1.19}, "saddle of the easiest hop": {"place": "0.5 Å from the site atop an atom", "nearest_neighbours_A": "1 Ti at 2.35", "size_of_the_adatom's_moment_muB": 0.67}}}, "clean_surface": {"work_function_eV": {"PBEsol": 4.47, "r²SCAN+rVV10": 4.09, "RPBE": 4.13}, "top_layer's_d_band_centre_from_the_Fermi_level_eV": {"PBEsol": {"Ti": 1.12}}, "largest_Hirshfeld_moment_of_an_atom_muB": {"PBEsol": 0.34, "r²SCAN+rVV10": 1.49, "RPBE": 1.03}}, "free_atom": {"moment_muB": {"PBEsol": 3.0, "r²SCAN+rVV10": 3.0, "RPBE": 3.0}}, "notes_on_the_results": {"doubts": ["At the other site 1 an atom far from the adatom has moved by 0.4 Å, so its energy probably depends on the cell's size.", "At the other site 2 an atom far from the adatom has moved by 0.4 Å, so its energy probably depends on the cell's size.", "For the saddle of the hop and clean slab, the program warned in PBEsol that it couldn't confirm the electronic state as the lowest.", "The clean slab takes another structure in PBEsol than in r²SCAN+rVV10, so their values are for unlike surfaces."]}, "run_times": ["r²SCAN+rVV10 relaxation of a bulk metal in the DFT code (2 atoms): 12 s on 8 vCPUs (AMD EPYC).", "r²SCAN+rVV10 relaxation of a clean slab (64 atoms): 1,683 s on 16 vCPUs (AMD EPYC).", "PBEsol relaxation of a bulk metal in the DFT code (2 atoms): 9 s on 8 vCPUs (AMD EPYC).", "PBEsol relaxation of a clean slab, 2 runs (64 atoms): 147 to 1,317 s each on 16 vCPUs (Intel Xeon).", "search for sites and paths on the learned potential PET-MAD-S v1.6.0 (65 atoms): 1,301 s on 8 vCPUs (Intel Xeon).", "PBEsol single points that steer the search in the DFT code, 41 runs (65 atoms): 23 to 61 s each on one H100.", "search for sites and paths on the learned potential PET-MAD-S v1.6.0, corrected to the DFT points so far, 10 runs (65 atoms): 217 to 2,009 s each on 16 vCPUs (AMD EPYC, Intel Xeon).", "PBEsol points that settle a minimum, and its search for lower states, in the DFT code, 10 runs (65 atoms): 47 to 130 s each on one H100.", "PBEsol points that settle a saddle, and its search for lower states, in the DFT code, 14 runs (65 atoms): 65 to 159 s each on one H100.", "search for sites and paths on the learned potential PET-MAD-S v1.6.0, corrected to the DFT points so far, 9 runs (65 atoms): 71 to 503 s each on 8 vCPUs (AMD EPYC, Intel Xeon).", "PBEsol single point of a clean slab, with the search for lower states, in the DFT code (64 atoms): 694 s on 16 vCPUs (Intel Xeon).", "PBEsol states of a free atom in the DFT code (1 atoms): 16 s on 8 vCPUs (AMD EPYC).", "PBEsol single points for the adatom's vibrations in the DFT code, 2 runs (65 atoms): 36 to 41 s each on one H100.", "r²SCAN+rVV10 single point of a clean slab, with the search for lower states, in the DFT code (64 atoms): 656 s on 16 vCPUs (Intel Xeon 6975P-C).", "r²SCAN+rVV10 states of a free atom in the DFT code (1 atoms): 49 s on 8 vCPUs (AMD EPYC).", "r²SCAN+rVV10 points that settle a saddle, and its search for lower states, in the DFT code, 6 runs (65 atoms): 60 to 154 s each on one H100.", "r²SCAN+rVV10 points that settle a minimum, and its search for lower states, in the DFT code, 5 runs (65 atoms): 51 to 96 s each on one H100.", "r²SCAN+rVV10 single points that steer the search in the DFT code (65 atoms): 29 s on one H100.", "RPBE relaxation of a bulk metal in the DFT code (2 atoms): 9 s on 8 vCPUs (AMD EPYC).", "RPBE relaxation of a clean slab, 2 runs (64 atoms): 71 to 881 s each on 16 vCPUs (Intel Xeon, Intel Xeon 6975P-C).", "RPBE single point of a clean slab, with the search for lower states, in the DFT code (64 atoms): 1,056 s on 16 vCPUs (AMD EPYC 9755).", "RPBE states of a free atom in the DFT code (1 atoms): 17 s on 8 vCPUs (AMD EPYC).", "RPBE points that settle a saddle, and its search for lower states, in the DFT code, 9 runs (65 atoms): 53 to 133 s each on one H100.", "RPBE points that settle a minimum, and its search for lower states, in the DFT code, 5 runs (65 atoms): 46 to 78 s each on one H100.", "RPBE single points that steer the search in the DFT code (65 atoms): 27 s on one H100."]}